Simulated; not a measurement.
{"formula": "HgZn3O4", "space_group": "Pmn2_1", "property": "Seebeck coefficient against doping and temperature", "of": {"carriers": "electrons"}, "method": {"name": "Boltzmann equation at a constant relaxation time, on HSE06's bands with spin–orbit coupling, as our own script fitted them to its levels and r²SCAN's", "program": "The DFT code and BoltzTraP2 26.3.1", "known_error": "In our tests on five undoped semimetals at 300 K, it had the wrong sign in two, and missed the measured coefficients by 8 to 79 μV/K, while it gave another, Fe₂VAl, a false gap of about 1 eV. In later tests with the DFT code on ScAs and WSi₂, whose bands overlap by over 1 eV, it had the right signs, and missed their small coefficients by up to 7 μV/K. In our tests on 16 doped crystals with gaps under 1 eV in r²SCAN, it missed 66 measured coefficients by 20 μV/K in the median, and nine in ten by under 70."}, "notes": ["BoltzTraP2 interpolated the bands from 103 k-points that symmetry leaves distinct, and misses further points near the edges by about 2 meV.", "Each mass is that of one parabolic band with as many electrons and the same conductivity or Seebeck coefficient.", "The values without an axis are for grains of all orientations side by side.", "While one sign of carrier conducts, the coefficient depends on how the relaxation time changes with energy, and not on its length. The second set of values has scattering in proportion to the density of states, which in doped crystals missed measurements by more, nearly always falling short, and sometimes had the wrong sign.", "The highest power factor is sought among the dopings of 10¹⁷ to 10²¹ per cm³ that give the coefficient the carriers' own sign, and leave the Fermi level within 0.5 eV of the gap.", "Doping only moves the Fermi level in the static crystal's bands, which is crude at 10²¹ per cm³. Phonon drag and polarons are left out, and whether the crystal can be so doped or so heated isn't calculated.", "The remaining notes are on the crystal's structure and ground state.", "The ground state's two gaps alone don't show whether spin–orbit coupling has inverted the bands.", "The gap of an oxide of Zn, Cd, In or tetravalent Sn in r²SCAN is often half the real one."], "caution": "Some of these results are doubtful; see the notes after them.", "structure": {"cell": {"a": 6.677, "b": 5.777, "c": 5.411}, "sites": [["Hg", "2a", 0, 0.1637, 0], ["Zn", "2a", 0, 0.8217, 0.4977], ["Zn", "4b", 0.2486, 0.336, 0.4956], ["O", "2a", 0, 0.157, 0.4234], ["O", "2a", 0, 0.7935, 0.861], ["O", "4b", 0.2266, 0.6501, 0.3578]], "relaxed_in": "r²SCAN", "starting_structure": "a calculated one from the Alexandria database"}, "values": {"net_doping_per_cm3": [1e+18, 1e+19, 1e+20, 1e+21], "seebeck_coefficient_microvolt_per_K": {"300 K": [-282, -113, -31, null], "600 K": [-373, -187, -62, null], "900 K": [-430, -238, -90, null]}, "seebeck_coefficient_with_scattering_by_density_of_states_microvolt_per_K": {"300 K": [-232, -75, -12, null], "600 K": [-318, -136, -27, null], "900 K": [-370, -181, -44, null]}, "seebeck_coefficient_by_axis_microvolt_per_K": {"a": {"300 K": [-282, -112, -31, null], "600 K": [-372, -185, -61, null], "900 K": [-428, -237, -90, null]}, "b": {"300 K": [-282, -112, -31, null], "600 K": [-373, -187, -62, null], "900 K": [-429, -238, -90, null]}, "c": {"300 K": [-283, -114, -31, null], "600 K": [-375, -189, -62, null], "900 K": [-432, -240, -91, null]}}, "conductivity_over_relaxation_time_1e18_per_ohm_m_s": {"300 K": [0.14, 1.3, 10, null], "600 K": [0.13, 1.3, 10, null], "900 K": [0.12, 1.2, 10, null]}, "conductivity_over_relaxation_time_by_axis_1e18_per_ohm_m_s": {"a": {"300 K": [0.15, 1.4, 11, null], "600 K": [0.14, 1.3, 10, null], "900 K": [0.13, 1.2, 10, null]}, "b": {"300 K": [0.14, 1.3, 10, null], "600 K": [0.13, 1.2, 9.9, null], "900 K": [0.12, 1.2, 9.6, null]}, "c": {"300 K": [0.14, 1.3, 11, null], "600 K": [0.13, 1.3, 11, null], "900 K": [0.12, 1.2, 10, null]}}, "undoped_seebeck_coefficient_microvolt_per_K": {"900 K": -558}, "undoped_seebeck_coefficient_with_scattering_by_density_of_states_microvolt_per_K": {"900 K": -666}, "undoped_seebeck_coefficient_by_axis_microvolt_per_K": {"a": {"900 K": -533}, "b": {"900 K": -557}, "c": {"900 K": -584}}, "undoped_conductivity_over_relaxation_time_1e18_per_ohm_m_s": {"900 K": 0.0041}, "undoped_conductivity_over_relaxation_time_by_axis_1e18_per_ohm_m_s": {"a": {"900 K": 0.0043}, "b": {"900 K": 0.004}, "c": {"900 K": 0.0041}}, "undoped_carriers_of_each_sign_per_cm3": {"900 K": 3.1e+16}, "fermi_level_above_the_conduction_band_bottom_eV": {"300 K": [-0.02, 0.08, 0.34, null], "600 K": [-0.09, 0.05, 0.34, null], "900 K": [-0.19, 0.0, 0.32, null]}, "conductivity_mass_in_electron_masses": {"300 K": [0.2, 0.21, 0.27, null], "600 K": [0.21, 0.22, 0.28, null], "900 K": [0.23, 0.24, 0.28, null]}, "seebeck_mass_in_electron_masses": {"300 K": [0.19, 0.19, 0.22, null], "600 K": [0.2, 0.2, 0.23, null], "900 K": [0.2, 0.21, 0.23, null]}, "highest_power_factor_over_relaxation_time_1e10_W_per_m_K2_s": {"300 K": 1.7, "600 K": 4.7, "900 K": 8.6}, "doping_at_that_power_factor_per_cm3": {"300 K": 7e+18, "600 K": 2e+19, "900 K": 4e+19}, "seebeck_coefficient_at_that_power_factor_microvolt_per_K": {"300 K": -134, "600 K": -134, "900 K": -133}, "gap_of_these_bands_eV": 1.22}, "ground_state": {"method": "r²SCAN", "program": "dft", "energy_above_hull_meV_per_atom": 54, "magnetic_order": "none"}, "notes_on_the_results": {"notes": ["The bands are r²SCAN's, corrected by a fit to HSE06's own levels at 50 k-points. Near the edges the fit misses a point that is left out of it by about 8 meV, on average.", "The bands have a gap of 1.22 eV, against a gap of 0.08 eV in r²SCAN with spin–orbit coupling.", "Within 0.3 eV of their bottom, the conduction bands have minima at Γ (one valley). Near the valence band's top the fit misses one of HSE06's own levels by 31 meV.", "The undoped values hang on the gap, and the coefficient above all on the assumption that electrons and holes have the same relaxation time. At 900 K they hold only for a perfect crystal, since a real one's defects can outnumber so few carriers. At 300 and 600 K the gap is too wide for the sums to give them.", "A null Seebeck coefficient at one doping is where the Fermi level would lie over 0.5 eV beyond the gap, which wasn't calculated."]}, "run_times": {"this_property": ["r²SCAN+SOC single point with band energies, 7 runs (16 atoms, 96 k-points): from 16 s (bands at 4 k-points) to 34 s (bands at 45 k-points) on 16 vCPUs (AMD EPYC), summing to 2.8 min.", "Gaussian-process model of a hybrid's correction to the bands, 4 runs: 1 to 2 s each on 4 vCPUs (AMD EPYC), summing to 7 s.", "HSE06+SOC single point with band energies, 4 runs (16 atoms, 3×3×3 k-mesh, light settings): from 2.7 min (bands at 9 k-points) to 3.3 min (bands at 12 k-points) on 16 vCPUs (AMD EPYC), summing to 12 min.", "BoltzTraP2, band interpolation and Boltzmann transport (16 atoms, 20 bands, 103 irreducible k-points): 19 s on 4 vCPUs (AMD EPYC).", "BoltzTraP2, band interpolation and search for valleys (16 atoms, 20 bands, 103 irreducible k-points): 9 s on 4 vCPUs (AMD EPYC).", "Together these used 3.9 vCPU-hours."]}}